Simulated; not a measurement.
{"formula": "Ba3Pt3Zn", "space_group": "C2/m", "property": "relaxed structure and formation energy", "method": {"name": "r²SCAN", "program": "our DFT code", "known_error": "On alloys and other crystals with few anions or none in our tests, it missed measured formation enthalpies by 0.05 eV per atom and volumes by 1.5% on average. Its competing phases and elements may have used any of our builds. Put on one zero, their energies agreed within 0.13 meV per atom in nine of ten, but about one magnetic run in fifty ended in another state."}, "notes": ["A learned potential took the relaxation's first steps, and DFT finished it. No distortion of lower symmetry was looked for, except any that an order of spins or orbitals brings, so the crystal may be unstable against one.", "The values with spin–orbit coupling rest on a further run, with no atom moved. All the others leave it out. In our tests on six compounds, our DFT code and VASP differed by 0.01 eV per atom on average in the coupling's effect on the formation energy.", "The hull is built from a list of measured and predicted phases of these elements, in the same method. Most of those were relaxed by a learned potential and then loosely by DFT, which in a few left the potential's cell as it was.", "In our tests the cohesive energies of 22 transition metals missed by 0.4 eV per atom on average, and a compound carries its elements' errors in proportion.", "The states at the Fermi level are averaged over about 0.1 eV.", "A label such as Ba1 counts that element's sites, in the structure's order.", "The formation energy is relative to bcc Ba, fcc Pt and hcp Zn.", "Our list of phases has no other structure of this formula, so none was compared."], "values": {"formation_energy_eV_per_atom": -0.782, "energy_above_hull_meV_per_atom": 45, "cohesive_energy_eV_per_atom": 4.3, "band_gap_eV": 0.0, "states_at_fermi_level_per_eV_per_atom": 0.36, "unenhanced_sommerfeld_coefficient_mJ_per_K2_per_mol_of_atoms": 0.85, "density_g_per_cm3": 9.25, "volume_Å3_per_atom": 27.26, "magnetic_order": "none", "formation_energy_with_spin_orbit_eV_per_atom": -0.731, "band_gap_with_spin_orbit_eV": 0.0, "states_at_fermi_level_with_spin_orbit_per_eV_per_atom": 0.36, "dimensions_of_bonding": 3, "is_polar": false, "nearest_neighbours_Å": {"Pt–Zn": 2.61, "Pt–Pt": 2.88, "Ba–Pt": 3.2}, "neighbours": {"Ba1": "6 Pt at 3.20 to 3.58 Å, 2 Zn at 3.64 Å and 6 Ba at 3.87 to 4.19 Å", "Ba2": "7 Pt at 3.29 to 3.43 Å and 6 Ba at 3.87 to 4.19 Å", "Ba3": "7 Pt at 3.24 to 3.68 Å, 4 Zn (2 at 3.29, 1 at 3.33 and 1 at 3.52 Å) and 4 Ba (2 at 3.89, 1 at 3.99 and 1 at 4.10 Å)", "Pt1": "3 Zn (2 at 2.61 and 1 at 2.72 Å), 1 Pt at 2.93 Å and 5 Ba (2 at 3.25, 1 at 3.28 and 2 at 3.44 Å)", "Pt2": "1 Zn at 2.70 Å, 1 Pt at 2.88 Å and 7 Ba at 3.20 to 3.58 Å", "Pt3": "2 Pt at 2.88 Å (110° apart) and 7 Ba at 3.24 to 3.37 Å", "Zn": "4 Pt (2 at 2.61, 1 at 2.70 and 1 at 2.72 Å), 6 Ba at 3.29 to 3.64 Å and 2 Zn at 3.46 Å"}, "lowest_mixture_of_other_formulas": [{"formula": "BaPt", "space_group": "P6_3/mmc", "share_of_atoms": 0.571, "formation_energy_eV_per_atom": -0.893, "structure_is_from": "the Materials Project"}, {"formula": "BaPtZn", "space_group": "P6_3/mmc", "share_of_atoms": 0.429, "formation_energy_eV_per_atom": -0.738, "structure_is_from": "OQMD"}], "energy_above_that_mixture_meV_per_atom": 45}, "structure": {"cell": {"a": 11.675, "b": 4.503, "c": 15.604, "beta": 111.5}, "sites": [["Ba", "4i", 0.0157, 0, 0.2663], ["Ba", "4i", 0.1758, 0, 0.5767], ["Ba", "4i", 0.3563, 0, 0.881], ["Pt", "4i", 0.0947, 0, 0.9593], ["Pt", "4i", 0.3164, 0, 0.2552], ["Pt", "4i", 0.4661, 0, 0.5799], ["Zn", "4i", 0.3285, 0, 0.0858]], "relaxed_in": "r²SCAN", "before_relaxation": {"source": "a calculated one from the Alexandria database", "space_group": "C2/m", "cell": {"a": 11.781, "b": 4.559, "c": 15.79, "beta": 111.61}, "sites": [["Ba", "4i", 0.0159, 0, 0.2669], ["Ba", "4i", 0.1771, 0, 0.577], ["Ba", "4i", 0.3558, 0, 0.8816], ["Pt", "4i", 0.0933, 0, 0.9589], ["Pt", "4i", 0.3158, 0, 0.2568], ["Pt", "4i", 0.4685, 0, 0.5795], ["Zn", "4i", 0.3295, 0, 0.0871]]}}, "notes_on_the_results": {"notes": ["No lower state came from starting with parallel spins."]}, "run_times": {"relaxation_and_ground_state": ["The learned potential PET-MAD, first guess at the structure, which DFT may not use (14 atoms): 18 s on 4 vCPUs (AMD EPYC).", "Our DFT code, r²SCAN single point (14 atoms, 30 k-points, spin-polarised): 45 s on 4 vCPUs (Intel Xeon).", "Our DFT code, r²SCAN single point, 4 runs (14 atoms): from 11 s (108 k-points, light settings) to 31 s (288 k-points) on 16 vCPUs (Intel Xeon), summing to 79 s.", "Our DFT code, r²SCAN relaxation (14 atoms, 120 k-points, 6 steps): 29 s on 16 vCPUs (Intel Xeon).", "Our DFT code, r²SCAN single point with band energies (14 atoms, 144 k-points, bands at 215 k-points): 43 s on 16 vCPUs (Intel Xeon).", "Our DFT code, r²SCAN single point with density of states (14 atoms, 64 k-points, 512-point k-mesh for the density of states): 72 s on 16 vCPUs (Intel Xeon).", "Our DFT code, r²SCAN+SOC single point with density of states (14 atoms, 64 k-points, 512-point k-mesh for the density of states): 90 s on 16 vCPUs (Intel Xeon).", "Together these used 88 vCPU-minutes."]}}